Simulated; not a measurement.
{"formula": "C10H16N10S2Zn", "space_group": "C2/c", "property": "refractive index and optical absorption", "method": {"name": "r²SCAN+rVV10 by independent particles, moved to HSE06's gap, without excitons, local fields, phonons or spin–orbit coupling", "program": "dft", "known_error": "In our tests on three crystals of molecules or rare-gas atoms the refractive index was 6 to 9% too high, partly because their relaxed cells are denser than the measured ones."}, "notes": ["Local fields, which are strong in a molecule or a molecular ion, would lower the index most along its bonds, and can halve the birefringence.", "The onsets rest on HSE06's gap, which is too narrow in such crystals, and leave out excitons, which lower a real edge and so take back much of that error, or reverse it. In our two tests, that gap lay 0.3 and 0.4 eV above the measured edge of absorption.", "Coordinates of k are in the reciprocal axes of the conventional cell.", "The remaining notes are on the crystal's structure and ground state.", "In a crystal of molecules, the gap in r²SCAN+rVV10 was typically 35 to 45% narrower than by G₀W₀ in our tests."], "values": {"refractive_index_at_long_wavelengths": 1.68, "electronic_permittivity": 2.83, "refractive_index_at_589_nm": 1.71, "refractive_index_at_589_nm_by_polarisation": {"along b": 1.58, "along a": 1.64, "perpendicular to the ab plane": 1.89}, "birefringence_at_long_wavelengths": 0.28, "birefringence_at_589_nm": 0.31, "abbe_number": 33, "onset_of_direct_absorption_at_1_per_μm_eV": 5.71, "onset_above_band_gap_eV": 0.05, "onset_of_direct_absorption_at_10_per_μm_eV": 5.82, "direct_absorption_at_589_nm_per_μm": 0, "efficiency_of_an_ideal_solar_cell_0.5_μm_thick_by_direct_absorption_percent": 0.0}, "structure": {"cell": {"a": 14.731, "b": 9.29, "c": 13.317, "beta": 105.99}, "sites": [["Zn", "4e", 0, 0.1839, 0.25], ["C", "8f", 0.0459, 0.2938, 0.4719], ["C", "8f", 0.1266, 0.051, 0.9393], ["C", "8f", 0.1591, 0.0158, 0.8472], ["C", "8f", 0.1795, 0.4656, 0.3137], ["C", "8f", 0.2446, 0.0047, 0.7362], ["N", "8f", 0.0154, 0.2851, 0.3803], ["N", "8f", 0.1164, 0.0674, 0.2683], ["N", "8f", 0.17, 0.0755, 0.1985], ["N", "8f", 0.1911, 0.3581, 0.0985], ["N", "8f", 0.2401, 0.0636, 0.8292], ["H", "8f", 0.0497, 0.0514, 0.9187], ["H", "8f", 0.1522, -0.0283, 1.0013], ["H", "8f", 0.1102, 0.4702, 0.2571], ["H", "8f", 0.1316, 0.42, 0.0795], ["H", "8f", 0.1824, 0.4567, 0.8758], ["H", "8f", 0.1534, 0.1561, 0.9699], ["H", "8f", 0.1884, 0.3577, 0.348], ["H", "8f", 0.1774, 0.2647, 0.1329], ["S", "8f", 0.0861, 0.307, 0.5968]], "relaxed_in": "r²SCAN+rVV10", "starting_structure": "a measured one from the Crystallography Open Database"}, "ground_state": {"method": "r²SCAN+rVV10", "program": "dft", "energy_above_hull_meV_per_atom": 217, "magnetic_order": "none"}, "notes_on_the_results": {"notes": ["Every transition is moved up by 0.92 eV, which makes the least direct gap 5.70 eV, as in HSE06. The band gap in HSE06 is 5.67 eV, and without phonons nothing is absorbed between the two.", "The transition across r²SCAN+rVV10's least direct gap, at a point near k = (0, 0.66, 0), is forbidden or nearly so: its Kane energy 2|p|²/m is under 0.01 eV. The first transition at that point whose mean Kane energy is 1 eV or more lies 0.65 eV higher.", "Some polarisation reaches 1 per μm at 5.70 eV, and at 5.79 eV all of them do, a spread of 0.09 eV. The first polarisation lies nearly perpendicular to the ab plane and the last at 14° from a, 84° apart.", "Up to 13 eV, the mean ε₂, smoothed by 0.1 eV, has peaks of 6.1 at 6.6 eV and 2.3 at 7.8 eV.", "The remaining notes are on the crystal's structure and ground state.", "Its volume ends 7% smaller and its cell's b ends 8% shorter than in the measured structure from which it began. The calculation leaves out thermal and zero-point expansion."]}, "run_times": {"this_property": ["HSE06 single point with band energies (78 atoms, 9 k-points, bands at 6 k-points): 47 s on 32 vCPUs (AMD EPYC).", "r²SCAN+rVV10 single point with independent-particle optics (78 atoms, 24 k-points, 12-point k-mesh for the optics, 332 bands, k·p interpolation between the k-points): 38 s on 16 vCPUs (AMD EPYC).", "r²SCAN+rVV10 single point with independent-particle optics (78 atoms, 24 k-points, 1 k-point for the optics, 133 empty bands): 40 s on 16 vCPUs (AMD EPYC).", "Together these used 46 vCPU-minutes."]}}